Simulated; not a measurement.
{"formula": "NbIr", "space_group": "P4/mmm", "property": "lattice thermal conductivity", "of": {"temperature_K": 300}, "method": {"name": "harmonic phonons by finite displacements in r²SCAN", "program": "Our DFT code for the forces and phonopy 4.13 for the interpolation, with our own scripts for the force constants and sums", "known_error": "In our tests of r²SCAN, 11 of 136 crystals with a measured structure had an imaginary mode, and in 7 crystals whose lowest mode was at 20i to 73i cm⁻¹, VASP's lay within 9 cm⁻¹ of it."}, "notes": ["The electrons are smeared by 0.15 eV, which weakens any anomaly that comes from the Fermi surface.", "In a metal an imaginary mode can depend on the functional: in our test on a compound without moments, one of about 70i cm⁻¹ in r²SCAN was a real 75 in PBEsol.", "The k-points can move a metal's low modes far: in our tests a denser mesh raised one by half in one metal, and made a large imaginary one real in another.", "Wavevectors q are in the reciprocal axes of the conventional cell.", "The values leave out spin–orbit coupling."], "structure": {"cell": {"a": 2.861, "c": 3.869}, "sites": [["Nb", "1a", 0, 0, 0], ["Ir", "1d", 0.5, 0.5, 0.5]], "relaxed_in": "r²SCAN", "starting_structure": "a measured one from the Crystallography Open Database"}, "values": {"conductivity_W_per_m_K": null}, "ground_state": {"method": "r²SCAN", "program": "our DFT code", "energy_above_hull_meV_per_atom": 0, "magnetic_order": "none"}, "notes_on_the_results": {"notes": ["No conductivity was calculated, since the Boltzmann equation needs every phonon to be real.", "There are imaginary modes at 2 of the 10 wavevectors that were calculated. The lowest calculated mode is 46i cm⁻¹ at q = (1/4, 1/4, 1/2). It has 60% of its kinetic energy on Nb and 40% on Ir. Nb moves furthest. So the crystal, as calculated, would distort at 0 K, unless zero-point motion prevents it. Heat can make such a structure stable, which harmonic phonons can't show. The interpolation between the waves goes down to 77i cm⁻¹, which may be its own error."]}, "run_times": {"this_property": ["Our DFT code, r²SCAN single point (2 atoms, 6,912 k-points): 7 s on 4 vCPUs (AMD EPYC).", "Our DFT code, r²SCAN single point, 16 runs: from 10 s (2 atoms, 6,912 k-points) to 1.9 min (8 atoms, 1,728 k-points) on 16 vCPUs, summing to 14 min.", "phonopy, phonon spectrum and thermal properties from given force constants (2 atoms): 1 s on 4 vCPUs (Intel Xeon).", "phonopy, phonon density of states from given force constants (2 atoms): 2 s on 4 vCPUs (Intel Xeon).", "Together these used 3.7 vCPU-hours."]}}